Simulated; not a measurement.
{"material": "amorphous SiO₂/largely crystalline HfO₂ with an oxide layer of 50% Ac and 50% P", "family": "dipole layers between amorphous silica and largely crystalline hafnia", "design": {"dopant": "P", "codopant": "Ac", "share": 50}, "added_cations_1e14_per_cm2": {"Ac": 3.63, "P": 3.63}, "method": "Learned potentials made this structure. NEP89 quenched the two films, and PET-MAD relaxed them, and then, with every mass set to 25 u, melted the middle of the stack at 5000 K, held it at 3200 K for 4.5 ps, cooled it to 1400 K in 9 ps and then to 100 K, and relaxed it. r²SCAN at 500 eV (PAW, Γ point, dipole correction) then relaxed it for up to 12 steps, towards 0.12 eV/Å. Atoms tagged 0 stayed where the potentials put them, and those tagged 2 moved as one body. The undoped stacks' and crystalline oxides' values were calculated beforehand in the DFT code, with the same PAW files. A threshold shift is the vacuum step of a blank, which is the same stack with a layer of HfO₂, less this stack's. In trials with P alone, no chain of bonds joined the silica to the hafnia in 3 of 16 cells. The shift of such a cell is that of two separate faces with the oxide between them, and not of a bonded gate stack.", "check_against_measurements": "This method missed its check: for six elements, differences between mean shifts were 0.32 V off, where 0.25 was allowed and predicting no change gives 0.44. That supports a large change's direction, and not its size. The other quantities are unchecked. No measured shift was compared for Ac. No measured shift was compared for P.", "limits": "There is no silicon channel, gate metal or fixed charge, and the layer was put at the interface by hand. The potentials have no explicit long-range electrostatics. PET-MAD's energies favour large dipoles more than r²SCAN's do, so it probably exaggerates differences between layers. The slab's free faces can set its gap. The melt's height is fixed by an assumed volume for each oxide, which the added thickness mostly repeats.", "note": "This is one small glass. Its step scatters from glass to glass by 0.6 to 1.2 V, depending on the layer, so only the mean of many is a prediction. A state's shares are as the DFT code divides it among the atoms, and another division would give other shares.", "zero_of_the_shifts": "The blank only adds HfO₂ to HfO₂, which should shift nothing, yet its vacuum step lies 0.26 ± 0.05 V from that of the stack with no layer, for an unknown cause. So the zero of these shifts is unsure by about that much, and those from the blank were mostly more negative than the measured ones.", "threshold_shift_of_all_cells_V": {"mean": -0.328, "standard_error": 0.091, "cells": 127, "mean_from_the_stack_with_no_layer": -0.067}, "r2SCAN": {"vacuum_step_hafnia_less_silica_eV": -0.35, "slab_gap_eV": 3.709, "highest_filled_state_shares": {"O": 0.95, "Si": 0.0, "Hf": 0.04, "Ac": 0.0, "P": 0.0}, "lowest_empty_state_shares": {"O": 0.5, "Si": 0.0, "Hf": 0.49, "Ac": 0.0, "P": 0.0}, "threshold_shift_V": -0.752, "largest_force_left_eV_per_angstrom": 0.065, "dopants": {"Ac": {"effective_coordination_number": 6.17, "oxygen_bond_angstrom": 2.556, "share_of_its_oxygens_on_Si": 0.05, "share_of_its_oxygens_on_Hf": 0.75}, "P": {"effective_coordination_number": 3.96, "oxygen_bond_angstrom": 1.541, "share_of_its_oxygens_on_Si": 0.06, "share_of_its_oxygens_on_Hf": 0.69}}, "Si_O_Si_bridges": 47, "oxygens_on_one_Si": 2, "O_O_bonds": 0}, "structure_from_the_learned_potentials": {"cell_angstrom": [10.5, 10.5, 30.0], "elements": "O Si O Si O O Si Si O Si O Si O O O O Si O O O O Si Si O O O Si O O O O O Si O O O O Si O O O O Si O O Si Si Si O O O Si O O Si O O O O O O Si Si O O O O O Si Si Si Si O O O O O Hf O Hf O Hf O O O O Hf O O O Hf O O O Hf Hf O O O O O Hf O O O Hf O O O O O Hf Hf Hf Hf Hf Hf O O Hf O O O O Hf Hf O Hf O O Hf O Hf O O O O Hf Hf Hf O O O O O Ac P O O O O O O O O O O O O O O O P Ac Ac P P Ac", "tags": "110001111000001110101000011001101010100010010100000011001001111111111100121211121111221212211211111221221222122112122122212212122222111122121211111111111111111111111111", "positions_angstrom": [[4.882, 9.318, 11.988], [6.378, 2.538, 11.031], [5.775, 4.204, 5.498], [0.482, 7.724, 6.141], [7.397, 4.171, 7.508], [2.907, 3.878, 9.987], [5.437, 10.304, 10.799], [3.306, 9.259, 12.416], [5.322, 3.752, 11.115], [7.151, 4.893, 6.061], [1.87, 5.605, 8.376], [2.647, 4.184, 8.387], [4.549, 8.046, 6.399], [10.038, 4.964, 7.372], [6.89, 2.39, 9.537], [7.447, 5.17, 10.267], [6.529, 6.432, 9.694], [0.224, 9.252, 5.597], [7.639, 7.609, 9.599], [6.677, 8.81, 7.512], [5.728, 1.189, 11.572], [1.114, 0.074, 6.049], [10.056, 5.0, 5.741], [2.691, 8.866, 8.302], [0.391, 0.531, 7.417], [1.396, 5.019, 11.85], [2.727, 4.123, 11.608], [0.072, 7.45, 7.716], [1.223, 1.496, 5.268], [10.245, 5.76, 9.886], [0.55, 1.108, 12.038], [8.544, 4.627, 5.237], [2.74, 9.862, 9.625], [0.797, 4.043, 5.261], [2.588, 2.684, 12.331], [3.434, 2.932, 5.552], [6.791, 9.949, 9.996], [5.918, 7.465, 7.03], [4.088, 4.281, 7.651], [10.306, 6.548, 5.259], [2.798, 0.138, 13.091], [8.363, 1.619, 7.602], [0.286, 5.98, 8.397], [0.313, 3.171, 10.425], [2.669, 10.062, 6.103], [7.817, 4.636, 11.785], [9.507, 0.617, 8.225], [7.537, 9.067, 8.857], [5.611, 6.534, 8.322], [2.092, 7.518, 6.089], [8.942, 9.605, 8.33], [4.738, 3.371, 6.455], [7.656, 3.017, 11.918], [9.708, 1.032, 9.761], [7.131, 2.637, 7.992], [1.788, 3.089, 7.514], [9.359, 4.886, 12.117], [5.706, 2.26, 7.225], [6.842, 6.506, 6.093], [6.645, 5.281, 12.77], [4.26, 10.434, 9.695], [0.542, 1.532, 10.478], [5.26, 5.211, 11.85], [5.366, 6.484, 10.849], [3.777, 5.098, 12.428], [2.495, 8.995, 11.019], [9.608, 7.528, 16.914], [1.782, 0.704, 9.754], [1.801, 1.448, 13.043], [0.065, 4.673, 11.039], [1.808, 2.898, 5.877], [3.081, 8.616, 6.737], [8.396, 5.379, 18.655], [2.051, 8.94, 24.759], [0.753, 9.032, 18.885], [5.551, 8.938, 24.755], [5.118, 4.938, 21.144], [0.637, 8.495, 20.835], [9.222, 9.586, 21.061], [3.802, 2.54, 24.321], [7.882, 7.232, 20.238], [3.991, 3.088, 20.506], [7.585, 0.816, 20.115], [2.034, 5.197, 21.13], [3.804, 4.01, 22.93], [7.303, 4.009, 22.939], [4.997, 8.12, 17.805], [2.06, 6.497, 24.704], [1.868, 10.207, 21.065], [0.301, 4.013, 22.943], [7.301, 2.536, 24.326], [3.508, 9.548, 18.247], [1.284, 5.533, 17.065], [9.051, 6.496, 24.711], [3.738, 6.255, 20.375], [0.607, 3.793, 20.705], [5.567, 9.991, 21.182], [0.148, 3.535, 18.834], [2.074, 2.56, 20.721], [2.055, 3.689, 24.751], [7.305, 1.284, 22.74], [6.243, 1.255, 18.535], [3.81, 6.538, 22.745], [0.294, 1.287, 22.745], [2.575, 3.253, 16.751], [5.554, 5.127, 23.227], [0.299, 9.258, 22.945], [7.304, 6.536, 22.748], [5.293, 6.131, 17.434], [3.8, 9.258, 22.939], [9.049, 3.687, 24.759], [1.094, 7.473, 17.629], [3.486, 5.095, 17.123], [3.803, 7.789, 24.332], [3.725, 9.726, 20.22], [0.301, 7.792, 24.339], [9.051, 5.128, 23.235], [4.994, 7.83, 19.858], [5.552, 1.244, 24.691], [7.301, 7.788, 24.335], [3.8, 1.283, 22.739], [3.03, 6.904, 18.247], [7.303, 9.256, 22.941], [5.553, 6.494, 24.705], [0.587, 3.623, 16.961], [0.3, 2.54, 24.329], [4.257, 1.274, 19.631], [5.552, 10.372, 23.222], [0.303, 6.539, 22.753], [9.049, 8.94, 24.763], [2.05, 10.376, 23.228], [5.549, 3.686, 24.752], [7.269, 9.199, 20.311], [2.517, 7.865, 20.75], [8.58, 9.228, 18.467], [9.436, 2.543, 20.892], [2.05, 1.248, 24.696], [9.05, 10.376, 23.229], [7.551, 2.589, 21.112], [2.054, 5.129, 23.229], [1.854, 8.298, 15.858], [9.047, 1.245, 24.702], [1.185, 1.617, 14.5], [6.128, 9.73, 18.582], [0.419, 1.494, 17.006], [8.953, 1.507, 15.368], [3.162, 7.796, 15.144], [5.201, 1.615, 16.811], [5.111, 4.006, 16.088], [6.746, 2.558, 15.006], [7.142, 7.822, 16.916], [9.066, 5.104, 21.032], [9.4, 3.811, 15.914], [3.08, 8.126, 13.604], [4.227, 2.047, 14.645], [6.169, 2.962, 19.756], [3.33, 6.31, 15.328], [7.971, 1.645, 17.594], [8.656, 9.66, 15.987], [10.314, 6.754, 19.666], [4.31, 8.596, 15.781], [3.619, 4.45, 19.092], [8.481, 8.6, 17.059], [7.351, 5.229, 16.555], [2.714, 0.821, 16.32], [8.879, 6.143, 19.871], [5.318, 2.557, 15.54], [9.976, 0.812, 19.128]]}, "structure_after_r2SCAN": {"cell_angstrom": [10.5, 10.5, 30.0], "elements": "O Si O Si O O Si Si O Si O Si O O O O Si O O O O Si Si O O O Si O O O O O Si O O O O Si O O O O Si O O Si Si Si O O O Si O O Si O O O O O O Si Si O O O O O Si Si Si Si O O O O O Hf O Hf O Hf O O O O Hf O O O Hf O O O Hf Hf O O O O O Hf O O O Hf O O O O O Hf Hf Hf Hf Hf Hf O O Hf O O O O Hf Hf O Hf O O Hf O Hf O O O O Hf Hf Hf O O O O O Ac P O O O O O O O O O O O O O O O P Ac Ac P P Ac", "tags": "110001111000001110101000011001101010100010010100000011001001111111111100121211121111221212211211111221221222122112122122212212122222111122121211111111111111111111111111", "positions_angstrom": [[4.975, 9.311, 11.87], [6.38, 2.577, 11.031], [5.775, 4.204, 5.498], [0.482, 7.724, 6.141], [7.397, 4.171, 7.508], [2.944, 3.918, 9.965], [5.472, 10.354, 10.731], [3.415, 9.296, 12.346], [5.34, 3.798, 11.125], [7.151, 4.893, 6.061], [1.87, 5.605, 8.376], [2.647, 4.184, 8.387], [4.549, 8.046, 6.399], [10.038, 4.964, 7.372], [6.873, 2.422, 9.528], [7.472, 5.192, 10.238], [6.53, 6.439, 9.698], [0.224, 9.252, 5.597], [7.626, 7.628, 9.608], [6.677, 8.81, 7.512], [5.731, 1.22, 11.538], [1.114, 0.074, 6.049], [10.056, 5.0, 5.741], [2.691, 8.866, 8.302], [0.391, 0.531, 7.417], [1.427, 5.026, 11.83], [2.783, 4.172, 11.586], [0.072, 7.45, 7.716], [1.223, 1.496, 5.268], [10.253, 5.771, 9.885], [0.663, 1.124, 12.001], [8.544, 4.627, 5.237], [2.772, 9.9, 9.596], [0.797, 4.043, 5.261], [2.715, 2.705, 12.222], [3.434, 2.932, 5.552], [6.834, 10.024, 9.94], [5.918, 7.465, 7.03], [4.088, 4.281, 7.651], [10.306, 6.548, 5.259], [2.977, 0.206, 12.996], [8.363, 1.619, 7.602], [0.286, 5.98, 8.397], [0.334, 3.188, 10.392], [2.669, 10.062, 6.103], [7.844, 4.662, 11.76], [9.507, 0.617, 8.225], [7.537, 9.067, 8.857], [5.611, 6.534, 8.322], [2.092, 7.518, 6.089], [8.942, 9.605, 8.33], [4.738, 3.371, 6.455], [7.685, 3.045, 11.866], [9.746, 1.034, 9.754], [7.131, 2.637, 7.992], [1.788, 3.089, 7.514], [9.385, 4.896, 12.107], [5.706, 2.26, 7.225], [6.842, 6.506, 6.093], [6.697, 5.328, 12.746], [4.296, 10.475, 9.621], [0.589, 1.551, 10.45], [5.288, 5.253, 11.876], [5.38, 6.506, 10.846], [3.798, 5.158, 12.426], [2.547, 9.039, 10.98], [9.981, 7.724, 16.805], [1.825, 0.746, 9.691], [1.953, 1.485, 12.963], [0.092, 4.68, 11.036], [1.808, 2.898, 5.877], [3.081, 8.616, 6.737], [8.824, 5.588, 18.526], [2.488, 9.152, 24.626], [1.151, 9.266, 18.779], [5.988, 9.15, 24.622], [5.541, 5.157, 21.01], [1.068, 8.727, 20.718], [9.648, 9.804, 20.941], [4.239, 2.753, 24.188], [8.313, 7.454, 20.102], [4.373, 3.29, 20.378], [7.979, 1.034, 19.995], [2.483, 5.383, 21.004], [4.241, 4.222, 22.797], [7.74, 4.221, 22.806], [5.395, 8.322, 17.652], [2.497, 6.709, 24.57], [2.312, 10.409, 20.948], [0.738, 4.225, 22.809], [7.738, 2.748, 24.192], [3.908, 9.753, 18.096], [1.662, 5.729, 17.0], [9.488, 6.708, 24.577], [4.161, 6.462, 20.206], [1.018, 4.021, 20.571], [5.993, 10.192, 21.05], [0.545, 3.755, 18.721], [2.456, 2.755, 20.569], [2.492, 3.901, 24.618], [7.742, 1.496, 22.606], [6.623, 1.475, 18.405], [4.246, 6.75, 22.612], [0.73, 1.499, 22.611], [2.94, 3.463, 16.576], [5.991, 5.34, 23.094], [0.736, 9.471, 22.812], [7.741, 6.749, 22.615], [5.662, 6.336, 17.312], [4.237, 9.47, 22.805], [9.486, 3.9, 24.626], [1.45, 7.651, 17.581], [3.855, 5.28, 16.998], [4.24, 8.002, 24.198], [4.157, 9.935, 20.069], [0.738, 8.004, 24.205], [9.488, 5.34, 23.102], [5.401, 8.046, 19.698], [5.989, 1.456, 24.558], [7.738, 8.001, 24.202], [4.237, 1.496, 22.606], [3.422, 7.108, 18.132], [7.74, 9.468, 22.807], [5.99, 6.706, 24.571], [0.963, 3.83, 16.836], [0.737, 2.752, 24.196], [4.624, 1.472, 19.492], [5.989, 10.584, 23.089], [0.74, 6.751, 22.62], [9.486, 9.152, 24.63], [2.487, 10.588, 23.094], [5.986, 3.898, 24.618], [7.696, 9.421, 20.158], [2.93, 8.052, 20.614], [8.956, 9.445, 18.33], [9.84, 2.777, 20.806], [2.486, 1.46, 24.562], [9.486, 10.588, 23.095], [7.955, 2.797, 20.978], [2.491, 5.341, 23.096], [2.18, 8.469, 15.788], [9.484, 1.458, 24.569], [1.405, 1.734, 14.413], [6.506, 9.956, 18.449], [0.802, 1.723, 16.908], [9.322, 1.689, 15.228], [3.45, 7.94, 15.059], [5.559, 1.877, 16.691], [5.449, 4.248, 15.915], [7.112, 2.818, 14.888], [7.512, 8.044, 16.778], [9.503, 5.348, 20.909], [9.794, 4.035, 15.777], [3.242, 8.18, 13.508], [4.623, 2.242, 14.484], [6.532, 3.152, 19.663], [3.648, 6.459, 15.22], [8.326, 1.873, 17.477], [9.042, 9.845, 15.844], [10.745, 6.966, 19.522], [4.634, 8.756, 15.588], [4.021, 4.63, 18.953], [8.862, 8.803, 16.927], [7.756, 5.42, 16.397], [3.102, 1.011, 16.224], [9.302, 6.36, 19.73], [5.677, 2.794, 15.4], [10.368, 1.045, 19.002]]}, "run_times": ["melt and quench of 2 cells with the learned potential PET-MAD, 64 runs (168 atoms): 2,144 to 7,727 s each on 4 vCPUs (AMD EPYC, Intel Xeon).", "r²SCAN relaxation, 127 runs (168 atoms): 392 to 2,006 s each on 16 vCPUs (AMD EPYC, Intel Xeon).", "HSE06 single point, 4 runs (168 atoms): 931 to 1,715 s each on 16 vCPUs (AMD EPYC, Intel Xeon)."]}